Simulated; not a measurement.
{"what": "the O 1s and Al 2p XPS lines at a defect", "defect": "interstitial H", "place": "5.1 Å into the amorphous Al₂O₃ from interface 1, the Ga face, (0001), of GaN under Al₂O₃", "stack": "Al₂O₃ on GaN(0001)", "series": ["XPS lines: interstitial H in a stack of Al₂O₃ on GaN(0001), by its depth at interface 2, the N face, (000-1), of GaN under Al₂O₃"], "model": "The clean cell has 285 atoms and is 11.5 × 11.5 Å in the plane. It repeats 13 Å of GaN and 11 Å of amorphous Al₂O₃, with no vacuum. The cell is a periodic stack of 13 Å of GaN(0001), at its own r²SCAN lattice in the plane, and 11 Å of amorphous Al₂O₃, of about 3.2 g/cm³. The channel's two faces have 14 Ga–O, 12 N–Al, 3 N–H and 1 Ga–H bonds. The film has just enough oxygen to close every shell. The learned potentials NEP89 and PET-MAD melted the film and cooled it over about 110 ps, with restraints that kept the faces' chosen bonds, the layers and a small dipole, and hindered its crystallising. It was chosen from several such quenches for a clean gap and a weak field in the channel, in r²SCAN. r²SCAN made and undid 24 defects in it, to let it settle, and relaxed its atoms and its period. A real interface has many local structures, and this is only one model. The disorder of so small a cell leaves a built-in field of about 0.9 V/nm in the film, in HSE06, which shifts its levels with depth. The Al₂O₃ has partly ordered, following the crystal, with its O in five planes, so it is no true glass, though its band edges are taken as the glass's.", "method": "XPS binding energies by ΔSCF in VASP 6.6.1, with plane waves to 420 eV and PAW potentials, in the screened hybrid HSE06, the meta-GGA r²SCAN and the GGA PBEsol, each self-consistent. A binding energy is the total energy with one core electron taken from one atom, less the ground state's, with the atoms held. The valence electrons relax about the hole. The hole is spherical and has no spin, and the other core electrons are frozen, so there are no multiplets, spin–orbit splittings, satellites or widths. The structures were relaxed beforehand in our DFT code's HSE06. The runs have the one k-point (¼, ¼, ¼). The electron leaves the cell, and the hole's periodic images are removed by this study's own solution of Komsa and Pasquarello's model, with the layers' calculated optical permittivities. That leaves a lone hole at its nearest interface, with the thick layer on each side going on for ever, and with any layer of under 8.5 Å between them as it is. No layer has free carriers. The defect has the lowest form that a search found near its site, from starts that were built by rule or proposed by learned potentials. It's named as it was built, and its bonds show what it became. Only a few of the added and near atoms have a hole. Most near ones were picked for a bond to an added atom or for the largest change of their potential in our DFT code, so they aren't typical. Each charge has the spin that a search for lower electronic states found in our DFT code, and keeps it with the hole. Of the charges that stayed at the defect, those given are up to three that HSE06 has lowest as the Fermi level crosses the gap of GaN, with the one at its top, and the neutral one of a bare O vacancy. None under −4 was tried, and those over +4 only for some impurities and added protons. The defect's own images are removed by that model too, with static permittivities, and its cell is lined up with the clean stack at the far atoms. The PAW files are Al_GW, Ga_d, H, N and O. VASP's warning from BRMIX comes once, as a charged cell's run starts from neutral atoms' densities, and is harmless there. Where mixing didn't settle, a run went on by direct minimisation, and any error from FEXCP is that first try's.", "known_errors": "Against measurements, this study's HSE06 values (r²SCAN's at metals) were off on average by 0.32 eV (28.4%) in 55 shifts of atoms at interfaces or defects (with the right sign in 50 of the 51 of 0.3 eV or more), 0.33 eV (12.1%) in 16 shifts between layers (with the right sign in 16 of the 16 of 0.3 eV or more) and 0.42 eV (42% of a typical shift of 1 eV) in 38 lines counted from another element's or from a metal's Fermi level. Our marks are 25% with nine right signs in ten for each of the first two groups, and 0.5 eV for the third. By those, the first misses. Without GeO₂'s values, whose miss led us to change Ge's PAW file, the first group was 0.29 eV (26.6%) off, and the first misses. 49 more measured values have no calculated one. A measured peak's assignment to a bonding is itself often inferred, and some were measured on another shell, as Ga's and Ge's 3d. Of the shifts in the first two groups, O's 12 were 0.50 eV (32.1%) off. As a test of the frozen core, HSE06's shifts between gas molecules were set against all-electron ΔSCF in PySCF: O 1s was, on average over 15 shifts, 0.02 eV (1%) off; Al 2p was, on average over 2 shifts, 0.15 eV (12%) off. In r²SCAN, a cell of twice the area moved six shifts in three clean stacks by up to 0.04 eV (4% of a shift of 1 eV), and a 4 × 4 mesh of k-points by up to 0.01. A shift between two layers includes this model's interface dipole. Its error can only be judged from the band offsets, which have the functional's own error too. In our DFT code's HSE06 its barrier for holes from GaN into amorphous Al₂O₃, at its (0001) face, is 0.65 eV (60%) under the median of 5 laboratories' measurements, which span 1.4 eV. In our DFT code's HSE06 its barrier for holes from GaN into amorphous Al₂O₃, at its (000-1) face, is 0.56 eV (28%) under one laboratory's measurement. Over this study's defects the size checks average 0.02, 0.03 and 0.07 eV at charges 0, ±1 and ±2 (about 9, 3 and 6% of the initial-state changes), though far-reaching forms have none. At ±3 and ±4, where few have one, the correction for the defect's images averages 0.4 eV (25%). No higher charge has one, so those are the least sure. ", "notes": ["With the defect in charge +1, 6 bonds beyond the defect's own atoms have formed or broken, so the changes include a rearrangement of the stack.", "With the defect in charge −1, O263 lies 1.3 Å from its own site in the clean stack."], "conventions": "A shift is positive where the binding energy is higher, and counts from a layer's mean line in the clean stack: O 1s and Al 2p from that of the amorphous Al₂O₃. A mean line is that of the layer's regular inner atoms, with their mean initial state and the mean screening of up to three of them. A shift's initial-state part is that of the core's Kohn–Sham level in the ground state, and its final-state part is the rest, which comes from how the hole is screened. Each binding energy is calculated as a difference from the same line in a gas, and put on an absolute scale by the measured O 1s at 539.9 eV in H₂O (as given in Huang, J. Chem. Theory Comput., 20, 7990, 2024) and Al 2p at 79.33 eV in Al(C₅H₇O₂)₃ (as given in Schaaf, Lawrence Berkeley Laboratory preprint LBL-4176, 1975, on an old scale that is probably about 0.2 eV low). A shift uses no measured value. The valence edge of GaN is its bulk's, at the layer's middle in the clean stack, in each functional's own bands, and a crystal's includes spin–orbit coupling. Its distance from this cell's last filled level is our DFT code's, with r²SCAN's for PBEsol. A measurement from the Fermi level is higher by that level's height over the edge. An IAO charge is an atom's charge in our DFT code's intrinsic atomic orbitals, in HSE06, without the hole. Atoms keep their numbers in the clean stack. A depth counts from the plane that divides two layers, which an interface's own atoms can lie on either side of. Interface 1 is the Ga face, (0001), of GaN under Al₂O₃. Interface 2 is the N face, (000-1), of GaN under Al₂O₃. Added atoms follow the last. A change is an atom's binding energy with the defect, less its own in the clean stack. Places in Å count from the defect's centre, with z across the layers. In the model of the images the defect is three Gaussian charges of either sign, at that centre and 4 Å above and below it, which add up to its own and are fitted to the far atoms' levels. A size check is what a cell of twice the area, relaxed again, would add to a line's initial-state part, going by the potential at that atom in our DFT code's HSE06. The values don't include it.", "mean_lines_of_the_clean_stack": [{"line": "Al 2p", "layer": "amorphous Al₂O₃", "inner_atoms": 27, "of_which_a_hole_counts_in_the_mean": 3, "shift_eV": "the zero", "Al 2p binding energy from the valence edge of GaN, eV": {"HSE06": 72.97, "r²SCAN": 73.52, "PBEsol": 73.71}, "standard_deviation_of_their_initial_state_shifts_in_PBEsol_eV": 0.35, "slope_of_the_layer's_initial_state_shifts_along_z_in_PBEsol_eV_per_nm": 0.7, "part of the line that is screening by the other layers, in the continuum model, eV": -0.1}, {"line": "O 1s", "layer": "amorphous Al₂O₃", "inner_atoms": 40, "of_which_a_hole_counts_in_the_mean": 3, "shift_eV": "the zero", "O 1s binding energy from the valence edge of GaN, eV": {"HSE06": 529.45, "r²SCAN": 530.07, "PBEsol": 530.33}, "standard_deviation_of_their_initial_state_shifts_in_PBEsol_eV": 0.4, "slope_of_the_layer's_initial_state_shifts_along_z_in_PBEsol_eV_per_nm": 0.7, "part of the line that is screening by the other layers, in the continuum model, eV": -0.1}], "the_same_atoms_in_the_clean_stack": [{"atom": "O263", "place": "4.7 Å into the amorphous Al₂O₃ from interface 2", "bonds_angstrom": {"Al248": 1.784, "Al252": 1.821, "Al173": 2.202}, "bond_angles_degrees": [95, 125, 139], "iao_charge": -0.89, "O 1s shift, eV": {"HSE06": -0.89, "r²SCAN": -0.88, "PBEsol": -0.83}, "parts_of_PBEsol's_shift_eV": {"initial_state": -0.51, "final_state": -0.32}}, {"atom": "Al252", "place": "4.6 Å into the amorphous Al₂O₃ from interface 1", "bonds_angstrom": {"O263": 1.821, "O227": 1.862, "O181": 1.88, "O225": 1.896, "O239": 1.916}, "iao_charge": 1.33, "Al 2p shift, eV": {"HSE06": -0.2, "r²SCAN": -0.2, "PBEsol": -0.2}, "parts_of_PBEsol's_shift_eV": {"initial_state": -0.16, "final_state": -0.04}}, {"atom": "O172", "place": "3.5 Å into the amorphous Al₂O₃ from interface 2", "bonds_angstrom": {"Al224": 1.825, "Al173": 1.828, "Al192": 1.838}, "bond_angles_degrees": [113, 122, 124], "iao_charge": -0.87, "O 1s shift, eV": {"HSE06": 0.32, "r²SCAN": 0.31, "PBEsol": 0.3}, "parts_of_PBEsol's_shift_eV": {"initial_state": 0.45, "final_state": -0.15}}], "with_the_defect": [{"charge": "+1", "net_spin_moment_mu_B": 0, "Fermi levels at which our DFT code's HSE06 has it lowest of the charges that stayed at the defect, in eV over the valence edge of GaN where that layer comes nearest, in a gap of 3.21 eV": [0.0, 3.14], "place": "5.3 Å into the amorphous Al₂O₃ from interface 2", "new_bonds_angstrom": {"O155–Al213": 1.82, "Al173–O243": 2.08, "O181–Al209": 1.94, "O263–H286": 0.99}, "broken_bonds_angstrom": {"Al173–O263": 2.93, "O181–Al213": 3.15, "Al196–O234": 2.41}, "atoms_with_a_hole": [{"atom": "O263", "which": "bonded to the added H", "place": "5.1 Å into the amorphous Al₂O₃ from interface 2", "bonds_angstrom": {"H286": 0.985, "Al252": 1.854, "Al248": 1.892}, "bond_angles_degrees": [101, 110, 149], "iao_charge": -0.77, "O 1s shift, eV": {"HSE06": 1.64, "r²SCAN": 1.63, "PBEsol": 1.49}, "parts_of_PBEsol's_shift_eV": {"initial_state": 1.33, "final_state": 0.16}, "change_eV": {"HSE06": 2.53, "r²SCAN": 2.51, "PBEsol": 2.32}, "parts_of_PBEsol's_change_eV": {"initial_state": 1.84, "final_state": 0.48}, "size_check_eV": -0.02}, {"atom": "Al252", "which": "2.3 Å from the defect's centre", "place": "4.4 Å into the amorphous Al₂O₃ from interface 1", "bonds_angstrom": {"O181": 1.806, "O227": 1.806, "O225": 1.835, "O263": 1.854, "O239": 1.919}, "iao_charge": 1.35, "Al 2p shift, eV": {"HSE06": 0.07, "r²SCAN": 0.07, "PBEsol": 0.04}, "parts_of_PBEsol's_shift_eV": {"initial_state": 0.05, "final_state": -0.01}, "change_eV": {"HSE06": 0.27, "r²SCAN": 0.26, "PBEsol": 0.24}, "parts_of_PBEsol's_change_eV": {"initial_state": 0.22, "final_state": 0.02}, "size_check_eV": -0.03}, {"atom": "O172", "which": "2.8 Å from the defect's centre", "place": "3.5 Å into the amorphous Al₂O₃ from interface 2", "bonds_angstrom": {"Al173": 1.846, "Al224": 1.875, "Al192": 1.885}, "bond_angles_degrees": [107, 118, 135], "iao_charge": -0.87, "O 1s shift, eV": {"HSE06": 0.8, "r²SCAN": 0.78, "PBEsol": 0.74}, "parts_of_PBEsol's_shift_eV": {"initial_state": 1.0, "final_state": -0.26}, "change_eV": {"HSE06": 0.48, "r²SCAN": 0.47, "PBEsol": 0.44}, "parts_of_PBEsol's_change_eV": {"initial_state": 0.55, "final_state": -0.11}, "size_check_eV": 0.0}], "near_atoms_angstrom": {"H286": [0.0, 0.0, 0.0], "O263": [-0.9, -0.36, 0.21], "O201": [1.46, 0.77, -0.06], "Al252": [-1.91, 0.51, -1.08], "Al173": [1.26, 0.87, 1.78], "O221": [1.0, -0.92, 1.96], "Al248": [-0.79, -1.59, 1.64], "Al231": [2.17, -0.69, -1.05], "O212": [0.7, -0.7, -2.32], "O172": [-0.14, 2.08, 1.81], "O274": [2.08, -2.27, -0.14], "O239": [-2.48, 1.94, 0.07], "Al283": [2.02, 2.34, -0.78], "O181": [-1.5, 1.94, -2.11], "O225": [-1.99, -0.6, -2.53], "O281": [-0.28, -3.14, 0.91], "Al192": [-2.02, 1.96, 1.88]}, "PBEsol's initial-state changes of the near atoms' lines, with no hole, eV": {"O263 1s": 1.84, "O201 1s": 0.83, "Al252 2p": 0.22, "Al173 2p": 0.49, "O221 1s": 0.6, "Al248 2p": 0.78, "Al231 2p": 0.64, "O212 1s": 0.49, "O172 1s": 0.55, "O274 1s": 0.43, "O239 1s": 0.1, "Al283 2p": 0.47, "O181 1s": 0.18, "O225 1s": 0.46, "O281 1s": 0.36, "Al192 2p": 0.32}}, {"charge": "−1", "net_spin_moment_mu_B": 0, "Fermi levels at which our DFT code's HSE06 has it lowest of the charges that stayed at the defect, in eV over the valence edge of GaN where that layer comes nearest, in a gap of 3.21 eV": [3.15, 3.21], "place": "5.2 Å into the amorphous Al₂O₃ from interface 1", "new_bonds_angstrom": {"Al173–O243": 2.23, "Al192–O263": 1.82, "Al252–H286": 1.62}, "broken_bonds_angstrom": {"Al252–O263": 3.17}, "atoms_with_a_hole": [{"atom": "O263", "which": "2.4 Å from the defect's centre", "place": "3.4 Å into the amorphous Al₂O₃ from interface 2", "bonds_angstrom": {"Al248": 1.728, "Al192": 1.815, "Al173": 1.859}, "bond_angles_degrees": [107, 108, 145], "iao_charge": -0.93, "O 1s shift, eV": {"HSE06": -1.87, "r²SCAN": -1.87, "PBEsol": -1.76}, "parts_of_PBEsol's_shift_eV": {"initial_state": -1.74, "final_state": -0.02}, "change_eV": {"HSE06": -0.98, "r²SCAN": -1.0, "PBEsol": -0.93}, "parts_of_PBEsol's_change_eV": {"initial_state": -1.23, "final_state": 0.3}, "size_check_eV": -0.01}, {"atom": "Al252", "which": "bonded to the added H", "place": "4.3 Å into the amorphous Al₂O₃ from interface 1", "bonds_angstrom": {"H286": 1.623, "O181": 1.859, "O227": 1.859, "O225": 1.88, "O239": 1.906}, "iao_charge": 1.16, "Al 2p shift, eV": {"HSE06": -1.27, "r²SCAN": -1.25, "PBEsol": -1.21}, "parts_of_PBEsol's_shift_eV": {"initial_state": -0.97, "final_state": -0.24}, "change_eV": {"HSE06": -1.07, "r²SCAN": -1.05, "PBEsol": -1.02}, "parts_of_PBEsol's_change_eV": {"initial_state": -0.8, "final_state": -0.22}, "size_check_eV": -0.05}, {"atom": "O172", "which": "4.0 Å from the defect's centre", "place": "3.4 Å into the amorphous Al₂O₃ from interface 2", "bonds_angstrom": {"Al224": 1.719, "Al173": 1.874, "Al192": 1.91}, "bond_angles_degrees": [103, 120, 137], "iao_charge": -0.89, "O 1s shift, eV": {"HSE06": -1.01, "r²SCAN": -1.01, "PBEsol": -0.94}, "parts_of_PBEsol's_shift_eV": {"initial_state": -0.83, "final_state": -0.11}, "change_eV": {"HSE06": -1.33, "r²SCAN": -1.32, "PBEsol": -1.24}, "parts_of_PBEsol's_change_eV": {"initial_state": -1.28, "final_state": 0.04}, "size_check_eV": 0.08}], "near_atoms_angstrom": {"H286": [0.0, 0.0, 0.0], "Al252": [-0.81, 1.14, -0.82], "Al248": [0.2, -0.72, 2.19], "O263": [0.17, 1.01, 2.19], "O212": [1.6, 0.0, -2.03], "O225": [-1.11, 0.14, -2.38], "O227": [-2.57, 0.65, -0.5], "O281": [0.66, -2.29, 1.33], "O201": [2.33, 1.57, 0.24], "O193": [-1.52, -1.17, 2.14], "Al178": [0.09, -2.93, -0.29], "O239": [-1.3, 2.63, 0.26], "O181": [0.0, 2.39, -1.93], "Al231": [3.05, 0.11, -0.67], "Al230": [0.17, -1.04, -2.97], "O197": [-0.22, -2.49, -1.97], "Al173": [1.93, 1.6, 2.05], "O172": [0.9, 3.16, 2.23]}, "PBEsol's initial-state changes of the near atoms' lines, with no hole, eV": {"Al252 2p": -0.8, "Al248 2p": -0.75, "O263 1s": -1.23, "O212 1s": -0.37, "O225 1s": -0.38, "O227 1s": -0.37, "O281 1s": -0.34, "O201 1s": -0.39, "O193 1s": -0.39, "Al178 2p": -0.25, "O239 1s": -0.41, "O181 1s": -0.41, "Al231 2p": -0.11, "Al230 2p": -0.31, "O197 1s": -0.28, "Al173 2p": -0.92}}], "agreement_of_the_functionals_on_the_changes": {"margin": 0.1, "all methods": {"on_each_atom's_sign": {"agree": 6, "disagree": 0}, "on_each_pair's_order": {"agree": 14, "disagree": 0, "too_close_to_tell": 1}}, "r²SCAN against HSE06": {"on_each_atom's_sign": {"agree": 6, "disagree": 0}, "on_each_pair's_order": {"agree": 14, "disagree": 0, "too_close_to_tell": 1}, "mean_difference": -0.005, "mean_absolute_difference_as_percent_of_the_mean_size": 1.4, "mean_absolute_difference_in_changes_between_atoms_as_percent_of_their_mean_size": 1.2}, "PBEsol against HSE06": {"on_each_atom's_sign": {"agree": 6, "disagree": 0}, "on_each_pair's_order": {"agree": 14, "disagree": 0, "too_close_to_tell": 1}, "mean_difference": -0.015, "mean_absolute_difference_as_percent_of_the_mean_size": 7.1, "mean_absolute_difference_in_changes_between_atoms_as_percent_of_their_mean_size": 7.3}}, "median minutes for one hole on 32 CPUs, with each functional starting from the last one's orbitals": {"PBEsol": 5.9, "r²SCAN": 6.0, "HSE06": 49.5}, "run_times": ["single points of the ground state in VASP, in PBEsol, then r²SCAN, then HSE06, 3 runs (285 to 286 atoms): 3,728 to 6,956 s each on 32 vCPUs (AMD EPYC).", "single points with a core hole in VASP, in PBEsol, then r²SCAN, then HSE06, 15 runs (285 to 286 atoms): 2,356 to 4,191 s each on 32 vCPUs (AMD EPYC, Intel Xeon)."]}